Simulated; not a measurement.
{"formula": "CaNiGeSi", "space_group": "Cmcm", "property": "band gap", "method": {"name": "HSE06, without phonons or spin–orbit coupling", "program": "dft", "known_error": "In our tests HSE06 closed several narrow gaps, of up to 0.3 eV, and an optical one of 0.75 eV. A zero can also be false where the real crystal has a lower symmetry."}, "structure": {"cell": {"a": 4.087, "b": 17.077, "c": 3.958}, "sites": [["Ca", "4c", 0, 0.11, 0.25], ["Ni", "4c", 0, 0.3188, 0.25], ["Ge", "4c", 0, 0.4568, 0.25], ["Si", "4c", 0, 0.7502, 0.25]], "relaxed_in": "r²SCAN", "starting_structure": "a guess, made by putting other elements into another crystal's structure, and relaxing or resizing it with learned potentials"}, "values": {"band_gap_eV": 0.0}, "ground_state": {"method": "r²SCAN", "program": "dft", "energy_above_hull_meV_per_atom": 0, "band_gap_eV": 0.0, "magnetic_order": "none"}, "run_times": {"this_property": ["HSE06 single point with band energies (8 atoms, 100 k-points, bands at 9 k-points): 17 s on 16 vCPUs (AMD EPYC)."]}}